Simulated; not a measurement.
{"formula": "SrMg(CO3)2", "space_group": "R-3", "property": "spin–orbit splittings at the band edges", "method": {"name": "r²SCAN with spin–orbit coupling", "program": "dft", "known_error": "In our tests on 11 semiconductors with no atom heavier than tellurium, r²SCAN's split-off energies were typically 5% under the measured ones (in Carrier and Wei, arXiv:cond-mat/0403409), while its gaps are usually too narrow, and its spin splittings have had only one test against measurement (Sakano et al., arXiv:1205.3005)."}, "notes": ["The bands, and so the gap, were made self-consistent with spin–orbit coupling, with no atom moved.", "The crystal has an inversion, which with time reversal keeps every level twofold, so no band's spins are split.", "Coordinates of k are in the reciprocal axes of the conventional cell.", "The remaining notes are on the crystal's structure and ground state.", "The gap in r²SCAN is typically 20 to 30% too narrow, by our tests."], "values": {"r²SCAN_gap_without_the_coupling_eV": 5.73, "r²SCAN_gap_with_the_coupling_eV": 5.73, "valence_top_at": "zone-boundary point k = (0, 0.5, 1)", "conduction_bottom_at": "zone-boundary point k = (0, 0, 1.5)", "valence_spin_splitting_meV": 0, "valence_spin_splitting_coefficient_α_eV_Å": 0, "conduction_spin_splitting_meV": 0, "conduction_spin_splitting_coefficient_α_eV_Å": 0}, "structure": {"cell": {"a": 4.912, "c": 16.458}, "sites": [["Sr", "3a", 0, 0, 0], ["Mg", "3b", 0, 0, 0.5], ["C", "6c", 0, 0, 0.2397], ["O", "18f", 0.0469, 0.4406, 0.908]], "relaxed_in": "r²SCAN", "starting_structure": "a calculated one, made by putting other elements into a structure from the Materials Project or the Crystallography Open Database and relaxing it with the learned potential PET-OMat"}, "ground_state": {"method": "r²SCAN", "program": "dft", "energy_above_hull_meV_per_atom": 10, "magnetic_order": "none"}, "notes_on_the_results": {"notes": ["Without the coupling, neither edge is a threefold level that lies clear of the other bands, so no split-off energy is given."]}, "run_times": {"this_property": ["r²SCAN+SOC single point with band energies (10 atoms, 81 k-points, with a search for the band edges over many further k-points): 7 s on 16 vCPUs (AMD EPYC)."]}}